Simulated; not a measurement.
{"formula": "Li2PdO2", "space_group": "Immm", "property": "spin–orbit splittings at the band edges", "method": {"name": "r²SCAN with spin–orbit coupling", "program": "dft", "known_error": "In our tests on 11 semiconductors with no atom heavier than tellurium, r²SCAN's split-off energies were typically 5% under the measured ones (in Carrier and Wei, arXiv:cond-mat/0403409), while its gaps are usually too narrow, and its spin splittings have had only one test against measurement (Sakano et al., arXiv:1205.3005)."}, "notes": ["The bands, and so the gap, were made self-consistent with spin–orbit coupling, with no atom moved.", "The crystal has an inversion, which with time reversal keeps every level twofold, so no band's spins are split.", "Coordinates of k are in the reciprocal axes of the conventional cell.", "The remaining notes are on the crystal's structure and ground state.", "In our tests on compounds of Rh, Ir, Pd, Pt or Au with oxygen or a halogen, the gap in r²SCAN was typically 30 to 50% narrower than HSE06's, which may itself be too wide."], "structure": {"cell": {"a": 2.991, "b": 3.743, "c": 9.203}, "sites": [["Li", "4i", 0, 0, 0.2992], ["Pd", "2a", 0, 0, 0], ["O", "4j", 0.5, 0, 0.1509]], "relaxed_in": "r²SCAN", "starting_structure": "a measured one from the Crystallography Open Database"}, "values": {"r²SCAN_gap_without_the_coupling_eV": 1.61, "r²SCAN_gap_with_the_coupling_eV": 1.61, "valence_top_at": "near k = (0, 0.23, 1)", "conduction_bottom_at": "near k = (0.29, 0.01, 1)", "valence_spin_splitting_meV": 0, "valence_spin_splitting_coefficient_α_eV_Å": 0, "conduction_spin_splitting_meV": 0, "conduction_spin_splitting_coefficient_α_eV_Å": 0}, "ground_state": {"method": "r²SCAN", "program": "dft", "energy_above_hull_meV_per_atom": 0, "magnetic_order": "none"}, "notes_on_the_results": {"notes": ["Without the coupling, neither edge is a threefold level that lies clear of the other bands, so no split-off energy is given."]}, "run_times": {"this_property": ["r²SCAN+SOC single point with band energies (5 atoms, 200 k-points, with a search for the band edges over many further k-points): 10 s on 4 vCPUs (AMD EPYC)."]}}